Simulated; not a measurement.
{"material": "amorphous Ga₂₇Si₁₉Sb₈Te₄₆", "family": "selector and phase-change alloys", "design": {"base": "Te", "second": "Si", "second_percent": 19, "third": "Ga", "third_percent": 27, "fourth": "Sb", "fourth_percent": 8}, "nominal_atomic_percent": {"Ga": 27.0, "Sb": 8.0, "Si": 19.0, "Te": 46.0}, "method": "One cell of this glass, which learned potentials quenched from the melt and DFT then relaxed. One cell's values scatter about the glass's. The melts were cooled under a load, which was chosen to bring six trial glasses near their measured densities. So fast a quench leaves more disorder than a real glass has, and the composition may really crystallise or unmix. VASP then calculated the cells in r²SCAN+rVV10 at one k-point, without spin. A cell counts as relaxed if no force is over 0.15 eV/Å. A learned potential proposes how the ions follow a strain or a field, and directions in which it slides are pinned. That can leave one cell's modulus a fifth too high. The moduli are Voigt's averages, an upper bound. Neighbours are counted within 0.4 Å of the sum of their covalent radii but not across four-membered rings, and their means are over the atoms. The mean bond length averages each kind of bond's median. The formation energy is from the elements' crystals and molecules, whose runs had their own cutoff and k-meshes, with no correction. The electrons' responses are plain r²SCAN's. The spectrum is of independent electrons on a finer mesh, with the empty bands raised by HSE06's shift. Tauc's line is fitted where α is 100,000 to 400,000 per cm. The index is at 1550 nm, from that spectrum alone. The index leaves out the defects' absorption, below the Tauc gap or under 0.25 eV in r²SCAN. A nearly gapless cell's index can be a fifth from the others'.", "check_against_measurements": {"summary": "Against measurements on chalcogenide films and glasses, this method's mean error, and its root-mean-square error in a change, were: density 3% low and 4% (32 cases, and 1 with no value); Young's modulus 14% low and 20% (32 cases); index 7% high and 11% (18 cases); dielectric constant κ 4% high and 24% (8 cases, and 2 with no value); Tauc gap 22% low and 29% (27 cases). Over amorphous materials of all sorts, they were 1% high and 2% for 50 bond lengths, and 1% high and 13% for 53 coordination numbers. Between like materials the Tauc gap did no better than predicting no change. There were too few cases to judge dielectric constant κ. No formation energy or thermal conductivity was compared.", "properties": {"density": {"bar": "met", "least_change_taken_as_resolved": "10%"}, "Young's modulus": {"bar": "missed, with an error in a change of 20%, against a bar of 13% and 44% for predicting no change", "least_change_taken_as_resolved": "22%"}, "refractive index": {"bar": "missed, with an error in a change of 11%, against a bar of 3.5% and 22% for predicting no change", "least_change_taken_as_resolved": "13%"}, "mean bond length": {"bar": "missed, with an error in a change of 2.7% among films, against a bar of 2% and 22% for predicting no change", "least_change_taken_as_resolved": "4%"}, "mean coordination number": {"bar": "missed, with an error in a change of 13% (15% among films), against a bar of 10% and 69% for predicting no change", "least_change_taken_as_resolved": "17%"}}, "failed": {"Tauc gap, between like materials": "an error in a change of 29%, against a bar of 9% and 24% for predicting no change"}}, "atoms_in_the_cell": {"Ga": 26, "Sb": 8, "Si": 19, "Te": 45}, "density_g_per_cm3": 5.112, "youngs_modulus_gpa": 40.228, "mean_coordination": 3.286, "mean_bond_length_angstrom": 2.623, "formation_energy_ev_per_atom": -0.096, "bulk_modulus_gpa": 26.359, "shear_modulus_gpa": 16.147, "failures": [], "structure_from_the_learned_potential": {"cubic_cell_side_angstrom": 14.275, "positions_angstrom": {"Ga": [[4.807, 4.339, 0.255], [5.754, 10.769, 13.37], [12.852, 9.583, 12.509], [4.148, 0.167, 0.654], [10.509, 6.073, 2.446], [3.597, 2.314, 11.233], [3.412, 12.261, 4.705], [9.899, 4.349, 9.489], [6.895, 2.933, 11.947], [7.986, 0.139, 0.037], [2.619, 3.724, 3.207], [10.579, 7.977, 7.024], [4.029, 14.208, 7.952], [6.247, 10.726, 7.002], [11.409, 13.832, 6.208], [0.806, 9.608, 3.674], [2.317, 11.659, 1.597], [0.473, 0.101, 9.32], [7.399, 7.963, 11.15], [0.461, 6.39, 11.199], [13.759, 2.325, 11.922], [11.754, 4.983, 13.055], [6.466, 4.545, 7.753], [11.216, 13.487, 12.221], [6.753, 7.558, 0.855], [12.57, 12.829, 2.033]], "Sb": [[7.139, 3.848, 1.459], [0.578, 6.963, 3.711], [10.504, 9.248, 13.781], [6.87, 1.923, 3.581], [2.009, 4.791, 7.427], [0.411, 4.966, 0.769], [1.087, 7.401, 6.528], [13.86, 10.931, 5.712]], "Si": [[11.962, 1.308, 13.183], [4.457, 4.693, 6.388], [10.21, 10.446, 7.388], [8.348, 2.5, 13.847], [13.629, 12.22, 9.45], [3.029, 6.109, 3.216], [9.274, 6.027, 7.765], [14.083, 4.539, 12.584], [10.751, 5.926, 11.115], [9.896, 11.751, 13.239], [12.656, 6.788, 9.995], [9.774, 8.043, 11.548], [11.61, 12.365, 8.138], [11.146, 2.291, 8.813], [10.634, 3.077, 14.056], [9.39, 10.911, 5.214], [13.467, 3.03, 2.065], [1.81, 12.069, 6.429], [2.746, 11.042, 8.301]], "Te": [[11.083, 2.122, 6.326], [7.698, 2.865, 9.422], [5.54, 13.176, 6.002], [8.328, 4.689, 5.852], [11.551, 7.687, 4.5], [9.141, 13.373, 5.005], [6.883, 10.082, 1.262], [8.136, 10.829, 8.837], [3.436, 12.167, 13.59], [9.961, 12.746, 1.367], [5.384, 0.752, 12.339], [4.016, 12.506, 9.876], [12.82, 6.279, 7.466], [0.308, 2.959, 4.282], [3.473, 10.025, 3.294], [1.568, 0.702, 11.698], [13.674, 0.737, 0.782], [10.906, 3.239, 2.393], [10.305, 14.115, 9.691], [2.852, 2.646, 0.77], [4.783, 4.602, 11.909], [2.578, 6.466, 9.648], [13.37, 13.434, 4.453], [0.823, 8.353, 12.933], [13.617, 2.54, 9.27], [14.1, 10.752, 1.327], [10.759, 10.06, 3.234], [4.145, 9.199, 7.425], [7.051, 6.999, 8.647], [11.691, 9.169, 10.068], [5.133, 9.131, 11.494], [8.054, 6.701, 2.968], [7.629, 12.556, 12.391], [4.95, 6.573, 4.773], [13.525, 12.185, 12.02], [6.344, 13.814, 2.059], [12.313, 6.807, 0.715], [7.341, 9.521, 4.989], [4.116, 2.405, 8.707], [2.457, 13.94, 2.906], [0.664, 10.023, 9.274], [4.023, 6.798, 0.918], [4.31, 2.51, 4.932], [7.787, 6.191, 13.168], [1.573, 0.277, 6.916]]}}, "structure_relaxed_by_dft": {"cubic_cell_side_angstrom": 14.332, "positions_angstrom": {"Ga": [[4.861, 4.361, 0.29], [5.797, 10.808, 13.42], [12.89, 9.624, 12.605], [4.219, 0.188, 0.635], [10.632, 6.052, 2.542], [3.599, 2.317, 11.298], [3.417, 12.336, 4.705], [9.922, 4.372, 9.513], [6.934, 2.87, 12.013], [8.127, 0.158, 0.191], [2.609, 3.718, 3.211], [10.569, 8.026, 7.099], [3.999, 14.277, 7.995], [6.267, 10.825, 7.084], [11.437, 13.902, 6.198], [0.81, 9.628, 3.711], [2.329, 11.632, 1.607], [0.505, 0.09, 9.36], [7.405, 7.971, 11.144], [0.459, 6.385, 11.243], [13.81, 2.308, 11.958], [11.787, 5.018, 13.086], [6.465, 4.491, 7.807], [11.273, 13.534, 12.238], [6.833, 7.581, 0.847], [12.663, 12.93, 2.007]], "Sb": [[7.225, 3.907, 1.475], [0.59, 6.978, 3.695], [10.486, 9.237, 13.808], [6.9, 2.039, 3.626], [2.002, 4.771, 7.345], [0.393, 5.029, 0.76], [1.099, 7.411, 6.534], [13.88, 10.93, 5.741]], "Si": [[11.996, 1.299, 13.242], [4.49, 4.716, 6.384], [10.209, 10.535, 7.462], [8.38, 2.504, 13.936], [13.67, 12.269, 9.479], [3.062, 6.13, 3.215], [9.256, 6.027, 7.778], [14.12, 4.532, 12.633], [10.763, 5.967, 11.16], [9.964, 11.76, 13.272], [12.697, 6.852, 10.069], [9.786, 8.11, 11.517], [11.645, 12.435, 8.165], [11.221, 2.321, 8.832], [10.664, 3.085, 14.089], [9.417, 10.962, 5.264], [13.504, 3.074, 2.056], [1.763, 12.118, 6.41], [2.729, 11.1, 8.272]], "Te": [[11.175, 2.155, 6.339], [7.736, 2.803, 9.481], [5.54, 13.264, 6.051], [8.268, 4.72, 5.849], [11.593, 7.703, 4.588], [9.132, 13.437, 5.046], [6.865, 10.125, 1.283], [8.154, 10.918, 8.94], [3.478, 12.202, 13.68], [10.057, 12.744, 1.366], [5.376, 0.694, 12.389], [3.959, 12.556, 9.902], [12.874, 6.344, 7.535], [0.273, 2.963, 4.293], [3.482, 10.041, 3.374], [1.571, 0.684, 11.764], [13.755, 0.784, 0.746], [10.924, 3.213, 2.364], [10.364, 14.196, 9.701], [2.883, 2.679, 0.758], [4.85, 4.586, 11.991], [2.575, 6.358, 9.631], [13.432, 13.448, 4.462], [0.847, 8.387, 12.935], [13.699, 2.545, 9.302], [14.14, 10.783, 1.337], [10.836, 10.096, 3.324], [4.164, 9.263, 7.393], [7.017, 6.989, 8.65], [11.778, 9.244, 10.144], [5.157, 9.192, 11.521], [8.266, 6.923, 2.923], [7.67, 12.682, 12.551], [5.052, 6.523, 4.717], [13.593, 12.228, 12.064], [6.363, 13.939, 2.143], [12.399, 6.796, 0.762], [7.335, 9.61, 5.077], [4.082, 2.423, 8.753], [2.457, 13.973, 2.822], [0.656, 10.067, 9.261], [4.056, 6.825, 0.907], [4.313, 2.504, 4.941], [7.814, 6.226, 13.18], [1.558, 0.264, 6.933]]}}, "run_times": ["melt and quench on a learned NEP in LAMMPS, and an anneal on PET-MAD-S 1.6, 6 runs (98 to 102 atoms): 966 to 1,303 s each on 4 vCPUs (AMD EPYC, Intel Xeon).", "r²SCAN+rVV10 relaxation in VASP, 6 runs (98 to 102 atoms): 308 to 1,407 s each on 16 vCPUs (AMD EPYC, Intel Xeon).", "r²SCAN response to a field in VASP, 3 runs (98 to 102 atoms): 1,467 to 2,914 s each on 16 vCPUs (AMD EPYC, Intel Xeon).", "r²SCAN+rVV10 elastic constants in VASP, 6 runs (98 to 102 atoms): 600 to 1,476 s each on 16 vCPUs (AMD EPYC, Intel Xeon).", "HSE06 levels in VASP, 4 runs (98 to 102 atoms): 138 to 203 s each on 16 vCPUs (AMD EPYC, Intel Xeon).", "r²SCAN optical spectrum in VASP, 4 runs (98 to 102 atoms): 424 to 603 s each on 16 vCPUs (AMD EPYC).", "r²SCAN+rVV10 force constants in VASP, 2 runs (98 to 102 atoms): 377 to 485 s each on 16 vCPUs (AMD EPYC, Intel Xeon).", "r²SCAN response to a field in VASP, with no result: 56 s on 16 vCPUs (Intel Xeon)."]}